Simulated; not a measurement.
{"formula": "Na2UF6", "space_group": "Immm", "property": "relaxed structure and formation energy", "method": {"name": "r²SCAN+U (U = 1 eV on uranium)", "program": "dft", "known_error": "On oxides and halides of Ce and uranium in our tests, it missed measured formation enthalpies by 0.04 eV per atom on average."}, "notes": ["A learned potential took the relaxation's first steps, and DFT finished it. No distortion of lower symmetry was looked for, except any that an order of spins or orbitals brings, so the crystal may be unstable against one.", "The values with spin–orbit coupling rest on a further run, with no atom moved and the spins started along c. All the others leave it out.", "The hull is built from a list of measured and predicted phases of these elements, in the same method. Most of those were relaxed by a learned potential and then loosely by DFT, which in a few left the potential's cell as it was.", "The energies of the metals with a U, and of O₂, F₂ and Cl₂, each have a shift that is fitted to measured formation enthalpies.", "In our tests on fluorides of Cr and Co, the method favoured the metal's higher valence by about 0.2 eV per metal atom, which bears on the energy above the hull.", "A label such as F1 counts that element's sites, in the structure's order.", "The formation energy is relative to bcc Na, uranium's fitted energy and F₂'s fitted energy.", "A real form can lie above another if it is made at high pressure or temperature. DFT can also misrank two forms, as r²SCAN puts rutile above anatase, and hcp Co above bcc.", "The moments on uranium are the spins alone, without the orbital moment, which opposes the spin and is usually as large or larger. The real moments on uranium, and their order, may be quite different, or they may vanish.", "Uranium has no stable isotope, so this crystal is radioactive.", "Its gap is called direct or indirect in the zone of the magnetic cell, which is twice as large as the crystal's primitive cell and folds its bands.", "The formation energy isn't corrected for spin–orbit coupling.", "In our tests on UO₂, CeO₂ and CeF₃, the gap in r²SCAN+U was about 1 to 3 eV too narrow (against the measured gaps in Chen and Kaltsoyannis, J. Phys. Chem. C 126, 11426, 2022; Lukens et al., Chemical Science, 2023; and Itoh et al., Journal of Luminescence, 2009).", "With spin–orbit coupling a gap in r²SCAN+U is usually too narrow, so it needn't be nearer the real one than the gap without.", "r²SCAN+U can choose the wrong magnetic order, or give one to a crystal that really has none."], "caution": "Some of these results are doubtful; see the notes after them.", "structure": {"cell": {"a": 4.044, "b": 5.514, "c": 11.193}, "sites": [["Na", "4i", 0, 0, 0.3302], ["U", "2a", 0, 0, 0], ["F", "4h", 0, 0.2709, 0.5], ["F", "8l", 0, 0.2468, 0.1552]], "relaxed_in": "r²SCAN+U (U = 1 eV on uranium)", "before_relaxation": {"source": "a calculated one from the Materials Project", "space_group": "Immm", "cell": {"a": 4.025, "b": 5.476, "c": 11.145}, "sites": [["Na", "4i", 0, 0, 0.3301], ["U", "2a", 0, 0, 0], ["F", "4h", 0, 0.2694, 0.5], ["F", "8l", 0, 0.2475, 0.1557]]}}, "values": {"formation_energy_eV_per_atom": -3.607, "energy_above_hull_meV_per_atom": 12, "band_gap_eV": 2.08, "gap_is_direct": true, "least_direct_gap_eV": 2.08, "density_g_per_cm3": 5.3, "volume_Å3_per_atom": 13.87, "magnetic_order": "antiferromagnetic", "kind_of_order_is_decided_in_this_method": true, "net_moment_μB_per_formula_unit": 0.0, "band_gap_with_spin_orbit_eV": 1.84, "dimensions_of_bonding": 3, "is_polar": false, "nearest_neighbours_Å": {"U–F": 2.21, "Na–F": 2.38}, "neighbours": {"Na": "8 F (2 at 2.38, 2 at 2.42 and 4 at 2.46 Å) [NaF₈ cube]", "U": "8 F (4 at 2.21 and 4 at 2.38 Å) [UF₈ cube]", "F1": "2 U at 2.38 Å and 2 Na at 2.42 Å", "F2": "1 U at 2.21 Å and 3 Na (1 at 2.38 and 2 at 2.46 Å)"}, "shortest_distances_of_other_pairs_Å": {"Na–U": 3.7, "Na–Na": 3.8}, "lowest_mixture_of_other_formulas": [{"formula": "NaUF5", "space_group": "Pnma", "share_of_atoms": 0.778, "formation_energy_eV_per_atom": -3.773, "structure_is_from": "OQMD"}, {"formula": "NaF", "space_group": "Fm-3m", "share_of_atoms": 0.222, "formation_energy_eV_per_atom": -2.962, "structure_is_from": "the Materials Project"}], "energy_above_that_mixture_meV_per_atom": -14}, "measured": ["Measured: density 5.06 g/cm³ (γ, orthorhombic, X-ray diffraction).", "Measured on Na2UF6 (P3): volume 13.01 Å³/atom (diffraction)."], "notes_on_the_results": {"notes": ["Through its 8 F, Na shares edges with 7 Na and 5 U. Through its 8 F, U shares edges with 10 Na and 2 U.", "The crystal lies 12 meV per atom above another structure of this formula, a measured one (COD 1001038) in space group P3. That structure has a formation energy of −3.619 eV per atom and 12.8 Å³ per atom, and is listed with 18 atoms in its primitive cell. On its own mesh of k-points, that structure's gap is 2.1 eV in r²SCAN+U (a full calculation may find another magnetic order, and a gap that differs by about 1 eV).", "The relaxed crystal is itself among the listed phases, one from the Materials Project, and the Materials Project or the COD lists a sample in its space group.", "Occupations of the f shells' natural orbitals, out of 1 for each spin, with U = 1 eV on uranium: U, majority 0.99 × 2, 0.12, 0.09, 0.05, 0.04 × 2 and minority 0.10, 0.07, 0.04 × 3, 0.03, 0.02. These 5f orbitals are found without spin–orbit coupling, which would mix them, so the real states are combinations of them.", "The electrons with a U may settle in several states, and this is the lowest that a search found in this cell."]}, "run_times": {"relaxation_and_ground_state": ["r²SCAN+U single point, 14 runs: from 7 s (9 atoms, 64 k-points, light settings) to 47 s (9 atoms, 432 k-points, spin-polarised) on 4 vCPUs (AMD EPYC), summing to 4.8 min.", "r²SCAN+U single point (18 atoms, 216 k-points, spin-polarised): 29 s on 16 vCPUs (AMD EPYC).", "r²SCAN+U search for the lowest filling of the orbitals, 2 runs (spin-polarised, light settings): 14 s (18 atoms, 18 k-points) and 24 s (9 atoms, 32 k-points) on 4 vCPUs (AMD EPYC).", "r²SCAN+U relaxation (9 atoms, 64 k-points, spin-polarised, 9 steps): 85 s on 4 vCPUs (AMD EPYC).", "r²SCAN+U single point with band energies, 2 runs (18 atoms, 216 k-points, spin-polarised): 31 s (bands at 32 k-points) and 37 s (bands at 88 k-points) on 16 vCPUs (AMD EPYC).", "r²SCAN+U single point with band energies (18 atoms, 3×3×3 k-mesh, bands at 11 k-points, spin-polarised): 25 s on 4 vCPUs (AMD EPYC).", "r²SCAN+U+SOC single point with band energies, 2 runs (18 atoms, 3×3×3 k-mesh): 59 s (bands at 11 k-points) and 4.5 min (with a search for the band edges over many further k-points) on 16 vCPUs (AMD EPYC).", "Together these used 2.4 vCPU-hours."]}}